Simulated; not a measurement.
{"formula": "Cs2NiCrSe4", "space_group": "C2/c", "property": "refractive index and optical absorption", "method": {"name": "r²SCAN+rVV10 by independent particles, moved to HSE06's gap, without excitons, local fields, phonons or spin–orbit coupling", "program": "dft", "known_error": "We have no test on magnets, and in our tests on 54 other crystals with direct gaps over 1.2 eV, it missed the refractive index measured below the gap by 3% on average."}, "notes": ["HSE06 can open a false gap in a magnetic chalcogenide, pnictide or intermetallic compound of V, Cr, Fe, Co or Ni that is really a metal, or make a real gap far too wide: in one of our tests three times the measured one.", "The onsets share the error of HSE06's gap. In our tests on 44 magnetic insulators of 3d metals, HSE06 missed the measured gap, mostly an edge of absorption, by 0.7 eV on average, and was usually too wide.", "The remaining notes are on the crystal's structure and ground state.", "r²SCAN's large moments can open a gap in a chalcogenide or pnictide of Fe, Co or Ni that is really a metal, as FeSe is, though a real gap may also be over twice as wide.", "r²SCAN+rVV10 can choose the wrong magnetic order, or give one to a crystal that really has none."], "caution": "Some of these results are doubtful; see the notes after them.", "structure": {"cell": {"a": 14.713, "b": 5.518, "c": 13.432, "beta": 117.16}, "sites": [["Cs", "8f", 0.1808, 0.2461, 0.0993], ["Ni", "4e", 0, 0.0114, 0.25], ["Cr", "4e", 0, 0.498, 0.25], ["Se", "8f", 0.0576, 0.2556, 0.6535], ["Se", "8f", 0.1329, 0.2576, 0.3724]], "relaxed_in": "r²SCAN+rVV10", "starting_structure": "a calculated one from the Alexandria database"}, "values": {"refractive_index_at_long_wavelengths": 2.55, "electronic_permittivity": 6.55, "refractive_index_at_589_nm": 3.23, "refractive_index_at_589_nm_by_polarisation": {"at 52° from a": 2.51, "at 25° from c": 2.97, "along b": 4.2}, "birefringence_at_long_wavelengths": 0.441, "birefringence_at_589_nm": 1.697, "abbe_number": null, "onset_of_direct_absorption_at_1_per_μm_eV": 1.46, "onset_above_band_gap_eV": 0.02, "onset_of_direct_absorption_at_10_per_μm_eV": 2.06, "direct_absorption_at_589_nm_per_μm": 12, "efficiency_of_an_ideal_solar_cell_0.5_μm_thick_by_direct_absorption_percent": 32.0}, "ground_state": {"method": "r²SCAN+rVV10", "program": "dft", "energy_above_hull_meV_per_atom": 61, "magnetic_order": "antiferromagnetic"}, "notes_on_the_results": {"notes": ["Every transition is moved up by 0.95 eV, which makes the least direct gap 1.46 eV, as in HSE06. That is also its band gap, to within 0.02 eV.", "The transition across r²SCAN+rVV10's least direct gap is weak: its Kane energy 2|p|²/m is 0.01 eV, as a mean over polarisations. The first transition at that point whose mean Kane energy is 1 eV or more lies 2.41 eV higher.", "The polarisations' onsets lie close together: their spread, from where one reaches 1 per μm to where all do, is 0.06 eV.", "Up to 8 eV, the mean ε₂, smoothed by 0.1 eV, has 5 peaks, of which the lowest in energy and the most prominent are 2.5 at 1.6 eV, 9.3 at 2.4 eV, 4.9 at 3.9 eV and 4.7 at 5.5 eV.", "Light of 589 nm lies above the direct gap, so the index there is the real part of a complex one, which we haven't tested and which can change fast with the wavelength. The mean index doesn't rise from 656 nm to 486, where it is 2.89 and 1.89, so it has no Abbe number.", "The mean indices, the absorption, its onsets and the efficiency are from n and k averaged over the three principal polarisations, whose permittivities are the eigenvalues of the complex tensor. The electronic permittivity is the mean of those eigenvalues in the static limit, and so needn't be the mean index squared. At 589 nm the three polarisations have indices of 2.51, 2.97 and 4.20, and coefficients 4πk/λ of 16, 13 and 6.0 per μm. Where the polarisations differ much, a real film or powder can be far from their mean, depending on its grains' size and orientation.", "Sunlight (AM1.5G) offers 31.1 mA/cm² above the band gap of 1.44 eV, of which a film 500 nm thick on a mirror, with no reflection at its front, absorbs 30.3. With only the radiative loss of a perfect absorber with that gap, a film's efficiency would be 32.0%. That is as uncertain as the absorption near the edge.", "The shift exceeds the gap that it corrects, so the strength of the absorption near the edge is uncertain. Where that absorption is strong, the index is uncertain too, even at long wavelengths. In a magnet one shift for all transitions is crude, and those within an ion's own shell, which colour many such crystals, are missing.", "The remaining notes are on the crystal's structure and ground state.", "The crystal's relaxation began in space group Fddd with 16 atoms in the primitive cell, and didn't keep that symmetry."]}, "run_times": {"this_property": ["HSE06 single point with band energies (32 atoms, 6 k-points, bands at 8 k-points, spin-polarised): 3.0 min on 32 vCPUs (AMD EPYC).", "r²SCAN+rVV10 single point with independent-particle optics (32 atoms, 120 k-points, 437 bands, k·p interpolation between the k-points, spin-polarised): 40 min on 16 vCPUs (Intel Xeon).", "r²SCAN+rVV10 single point with independent-particle optics, with its SCF unconverged (32 atoms, 120 k-points, 1 k-point for the optics, 91 empty bands, spin-polarised): 40 min on 16 vCPUs (AMD EPYC).", "r²SCAN+rVV10 single point with independent-particle optics (32 atoms, 120 k-points, 1 k-point for the optics, 91 empty bands, spin-polarised): 20 min on 16 vCPUs (AMD EPYC).", "Together these used 28 vCPU-hours."]}}